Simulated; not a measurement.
{"material": "an amorphous solid of 63.3% In₂O₃, 13.0% SnO₂, 23.7% ZnO by moles", "nominal_atomic_percent": {"In": 31.43, "O": 59.47, "Sn": 3.22, "Zn": 5.89}, "how_its_cells_were_made": "The learned potential PET-MAD-S 1.6 cooled 6 melts of about 102 atoms (starting temperature 3100 to 3400 K) at 69 to 210 K/ps, with its pressure corrected to DFT's, to 45% of their starting temperature, and then to 300 K in a few ps. VASP, in r²SCAN+rVV10 without spin, then relaxed each glass's atoms and volume at 0 K. Springs kept the hot anions from pairing. So fast a quench leaves more disorder than a real glass has, and the composition may really crystallise or unmix.", "cell": "Number 5 of 6. One cell's values scatter about the glass's.", "atoms_in_the_cell": {"In": 32, "O": 60, "Sn": 3, "Zn": 6}, "structure": {"method": "A learned potential's quench, last relaxed in r²SCAN+rVV10 by our DFT code.", "cubic_cell_side_angstrom": 10.925, "positions_angstrom": {"In": [[3.48, 2.51, 4.65], [8.43, 7.26, 1.87], [10.22, 0.55, 6.92], [10.56, 6.74, 4.45], [3.25, 0.04, 2.12], [5.58, 6.87, 7.07], [3.03, 2.93, 0.32], [3.08, 1.67, 7.84], [8.13, 5.69, 8.95], [0.48, 1.98, 1.91], [1.03, 0.03, 9.69], [2.89, 5.16, 2.86], [5.53, 3.64, 8.08], [4.82, 9.43, 5.39], [6.72, 1.07, 5.19], [0.27, 3.52, 9.19], [8.07, 2.87, 10.72], [2.82, 5.09, 6.51], [6.8, 0.57, 8.17], [5.73, 5.82, 4.11], [5.98, 2.38, 2.44], [5.99, 5.4, 0.59], [0.11, 5.28, 1.31], [8.4, 10.78, 0.32], [2.04, 8.6, 7.16], [5.18, 8.39, 1.82], [8.62, 3.83, 3.23], [4.02, 9.11, 9.49], [9.14, 8.67, 7.72], [2.95, 5.71, 9.78], [0.44, 3.18, 5.38], [0.29, 7.67, 9.9]], "O": [[5.21, 7.47, 10.65], [4.14, 9.91, 0.54], [5.02, 1.35, 4.01], [1.92, 1.56, 6.0], [0.89, 5.51, 10.23], [10.49, 2.93, 3.42], [1.05, 4.24, 7.31], [4.02, 3.18, 6.65], [4.24, 8.47, 7.43], [8.4, 1.18, 9.55], [7.51, 10.34, 4.2], [10.4, 7.36, 0.89], [7.33, 4.51, 4.71], [0.32, 1.51, 8.5], [7.2, 7.61, 8.28], [5.45, 0.09, 6.55], [1.67, 3.89, 1.66], [1.71, 1.17, 0.46], [6.98, 2.41, 6.9], [3.92, 6.96, 2.85], [3.96, 4.9, 0.5], [7.81, 6.51, 10.85], [6.93, 5.15, 7.27], [8.89, 9.17, 9.9], [7.24, 3.9, 1.55], [6.95, 1.24, 0.84], [0.24, 9.52, 7.98], [7.81, 1.94, 3.57], [6.26, 7.83, 5.23], [7.26, 9.03, 1.16], [1.34, 6.83, 6.23], [2.12, 1.36, 3.29], [2.48, 3.26, 9.32], [5.04, 1.74, 9.03], [6.04, 10.03, 9.55], [4.27, 5.45, 8.23], [6.48, 6.64, 2.33], [4.31, 6.09, 5.56], [9.97, 4.96, 5.55], [9.32, 7.72, 5.85], [0.77, 9.41, 0.03], [8.36, 10.5, 7.1], [10.14, 3.36, 0.29], [2.79, 10.64, 8.61], [4.68, 4.06, 3.26], [9.5, 5.62, 2.71], [4.36, 1.71, 1.23], [9.57, 2.35, 6.05], [2.17, 4.18, 4.64], [9.96, 0.08, 1.79], [1.2, 6.57, 3.07], [9.62, 8.42, 3.22], [2.34, 7.69, 9.24], [10.57, 10.86, 4.96], [2.63, 9.37, 5.31], [6.68, 4.22, 9.83], [9.26, 4.07, 8.34], [4.45, 9.63, 3.3], [1.66, 9.58, 2.79], [9.92, 6.84, 8.52]], "Sn": [[7.03, 8.34, 10.15], [8.34, 3.9, 6.41], [0.01, 9.14, 1.87]], "Zn": [[10.82, 5.83, 7.15], [9.14, 0.38, 3.72], [5.31, 0.65, 10.76], [2.61, 8.11, 3.71], [8.05, 8.74, 4.93], [1.52, 10.91, 4.68]]}}, "density": {"method": "The volume that VASP's r²SCAN+rVV10 gave after the learned potential's quench.", "known_error": "It was 4% from the measured density (root mean square) in 45 oxide glasses and dense films.", "g_per_cm3": 6.86}, "thermal_conductivity": {"method": "Calculated by the harmonic theory of Allen and Feldman, in r²SCAN+rVV10 without spin, by our plane-wave PAW DFT code. That relaxed the cell's atoms again at its volume, to 0.003 eV/Å, and found its force constants by perturbation theory, at 500 eV and Γ. They were interpolated to 4×4×4 wavevectors, with the long-ranged forces of the Born charges. A mode's diffusivity sums its couplings to the others by the heat flux, and we gave that sum's delta function a Gaussian's standard deviation of 0.97 meV, which is four spacings of the lower half of the modes. The modes have Bose–Einstein statistics, and the structure is frozen at every temperature. Anharmonicity, the long free paths of sound waves, any electrons' heat and a film's interfaces are left out.", "known_error": "It usually reads low, and it failed its check on films. For about 55 bulk oxide glasses at room temperature, it gave a median 0.8 of the measured value, and 0.65 to 1.1 for eight in ten. About a quarter of those were measured as diffusivities, which we multiplied by our own heat capacities. For 19 oxide and nitride films the median was 0.8 too, but that range was 0.5 to 1.6, and it predicted the changes between one laboratory's films no better than assuming none. In–Zn and In–Ga–Zn oxides read 0.45 to 0.75, and no oxide of Hf or Zr could be checked. Other temperatures are nearly unchecked, and the cold values can be much lower still, as Si₃N₄'s was at 100 K.", "at_300_k_w_per_m_k": 0.832, "along_x_y_and_z_at_300_k_w_per_m_k": [0.829, 0.799, 0.869], "by_temperature_w_per_m_k": {"100 K": 0.467, "150 K": 0.614, "200 K": 0.716, "250 K": 0.785, "300 K": 0.832, "400 K": 0.888, "500 K": 0.918, "600 K": 0.936}}, "dielectric_response": {"method": "Perturbation theory in r²SCAN+rVV10 by our DFT code, on a shifted 2×2×2 mesh, with the ions' part from the harmonic modes at Γ. One soft mode can dominate that part in a cell.", "known_error": "These weren't themselves checked against measurements. In 356 oxide cells both constants were a median 2% above those of a method in VASP, whose static constant erred by about 25% against measured oxides. That one was 1.6 to 1.8 times too high for five of nine films with much La or Zr, and only 0.4 to 0.6 of the four highest measured constants, those of Nb₂O₅, SrTa₂O₆, LaLuO₃ and a bismuth borate.", "electronic_dielectric_constant": 4.59, "static_dielectric_constant": 17.3, "mean_born_charges_e": {"In": 3.29, "O": -2.17, "Sn": 3.93, "Zn": 2.16}}, "notes_on_the_results": {"remarks": ["1 of the 6 melts showed Bragg peaks at first, and ended amorphous only when cooled again, faster."]}, "run_times": ["r²SCAN+rVV10 relaxation, perturbation theory with a field and Allen–Feldman sums in our DFT code (101 atoms): 782 s on 16 vCPUs (AMD EPYC)."]}